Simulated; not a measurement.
{"formula": "FeP4", "space_group": "C2/c", "property": "relaxed structure and formation energy", "method": {"name": "r²SCAN", "program": "dft", "known_error": "On compounds other than oxides and halides in our tests, it missed measured formation enthalpies by 0.06 eV per atom and volumes by 1.6% on average. Its competing phases and elements may have used any of our builds. Put on one zero, their energies agreed within 0.13 meV per atom in nine of ten, but about one magnetic run in fifty ended in another state."}, "notes": ["A learned potential took the relaxation's first steps, and DFT finished it. No distortion of lower symmetry was looked for, except any that an order of spins or orbitals brings, so the crystal may be unstable against one.", "The hull is built from a list of measured and predicted phases of these elements, in the same method. Most of those were relaxed by a learned potential and then loosely by DFT, which in a few left the potential's cell as it was.", "In our tests the cohesive energies of 22 transition metals missed by 0.4 eV per atom on average, and a compound carries its elements' errors in proportion.", "A label such as Fe1 counts that element's sites, in the structure's order.", "A crystal with this formula and space group has been made, but this one began from another, predicted structure, and needn't have the same arrangement of atoms.", "r²SCAN puts the magnetic metals Cr, Fe and Co too low in energy beside many of their compounds, so one that has been made can seem unstable, most of all where that element is among its competing phases. In our tests, the formation energies of CoSb, Co₂P, Zr₂Co, HfCo₂, FeGe, FeSi and Cr₃Si lay about 0.1 to 0.2 eV per atom above measured ones, but those of Pt's alloys with Cr or Fe (CrPt₃, FePt, FePt₃ and Fe₃Pt) lay about as far below."], "caution": "Some of these results are doubtful; see the notes after them.", "values": {"formation_energy_eV_per_atom": -0.353, "energy_above_hull_meV_per_atom": 0, "cohesive_energy_eV_per_atom": 3.99, "band_gap_eV": 1.09, "gap_is_direct": true, "least_direct_gap_eV": 1.09, "density_g_per_cm3": 4.12, "volume_Å3_per_atom": 14.48, "magnetic_order": "none", "dimensions_of_bonding": 3, "is_polar": false, "nearest_neighbours_Å": {"Fe–P": 2.18, "P–P": 2.18}, "neighbours": {"Fe1 and Fe2": "6 P at 2.18 to 2.30 Å [FeP₆ octahedron, angles 77 to 104°]", "P1 and P4": "1 Fe at 2.20 Å and 3 P at 2.20 to 2.29 Å", "P2, P3 and P6": "2 P at 2.20 to 2.25 Å and 2 Fe at 2.25 to 2.30 Å", "P5": "3 P (1 at 2.18 and 2 at 2.25 Å) and 1 Fe at 2.18 Å"}, "shortest_distances_of_other_pairs_Å": {"Fe–Fe": 3.51}, "lowest_mixture_of_other_formulas": [{"formula": "FeP3", "space_group": "P-1", "share_of_atoms": 0.8, "formation_energy_eV_per_atom": -0.356, "structure_is_by_analogy": true}, {"formula": "P", "share_of_atoms": 0.2}], "energy_above_that_mixture_meV_per_atom": -69}, "measured": ["Measured on FeP4 (monoclinic, P21/c): band gap 0.32 eV (300 K, thermal gap, twice the resistivity activation energy, resistivity vs temperature).", "Measured on FeP4 (monoclinic, P21/c): density 4.133 g/cm³.", "Measured on FeP4 (monoclinic, P21/c): density 4.13 g/cm³ (298 K, X-ray density).", "Measured on FeP4 (C2221): volume 14.13 Å³/atom (diffraction)."], "structure": {"cell": {"a": 5.042, "b": 10.379, "c": 16.743, "beta": 97.46}, "sites": [["Fe", "4e", 0, 0.0099, 0.25], ["Fe", "8f", 0.1708, 0.1647, 0.5847], ["P", "8f", 0.0305, 0.4828, 0.4342], ["P", "8f", 0.0592, 0.1779, 0.4501], ["P", "8f", 0.1053, 0.0079, 0.8842], ["P", "8f", 0.1334, 0.3116, 0.9004], ["P", "8f", 0.2123, 0.3424, 0.7727], ["P", "8f", 0.2145, 0.3532, 0.278]], "relaxed_in": "r²SCAN", "before_relaxation": {"source": "a guess, made by putting other elements into another crystal's structure, and relaxing or resizing it with learned potentials", "space_group": "C2/c", "cell": {"a": 5.034, "b": 10.364, "c": 16.698, "beta": 97.27}, "sites": [["Fe", "4e", 0, 0.0102, 0.25], ["Fe", "8f", 0.1705, 0.1651, 0.5844], ["P", "8f", 0.0313, 0.4823, 0.4343], ["P", "8f", 0.0585, 0.1771, 0.45], ["P", "8f", 0.1069, 0.0084, 0.8844], ["P", "8f", 0.1336, 0.3122, 0.9004], ["P", "8f", 0.2116, 0.3418, 0.7725], ["P", "8f", 0.2145, 0.3536, 0.2781]]}}, "notes_on_the_results": {"notes": ["Through its 6 P, each Fe shares edges with 2 Fe.", "The formation energy is relative to ferromagnetic bcc Fe and black P (measured enthalpies usually start from red P or else from white P, which lies higher).", "Another structure of this formula, one built by analogy with a form of MnP₄, in space group C2/m, lies 2 meV per atom above the crystal, which counts as a tie, and has nearly the same volume.", "The relaxed crystal is itself among the listed phases.", "No moments survive from a start with parallel spins.", "The band gap is direct, at the zone-boundary point k = (0, 1, 0). Here k is in the reciprocal axes of the conventional cell.", "At its size, the gap in r²SCAN is typically 20 to 40% too narrow, by our tests, and can be under half the real one."]}, "run_times": {"relaxation_and_ground_state": ["The learned potential PET-OMat, first guess at the structure, which DFT may not use (30 atoms): 17 s on 4 vCPUs (Intel Xeon).", "r²SCAN single point, 2 runs (30 atoms): 13 s (96 k-points) and 14 s (30 k-points, spin-polarised) on 16 vCPUs (AMD EPYC).", "r²SCAN relaxation (30 atoms, 30 k-points, 6 steps): 12 s on 16 vCPUs (AMD EPYC).", "r²SCAN single point with band energies, 3 runs (30 atoms, 30 k-points): from 7 s (bands at 15 k-points) to 14 s (bands at 25 k-points) on 16 vCPUs (AMD EPYC), summing to 33 s.", "Together these used 20 vCPU-minutes."]}}